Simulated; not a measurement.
{"property": "capture of carriers at a defect's level", "host": "Hf₀.₅Zr₀.₅O₂ in hafnia's polar orthorhombic form, with Hf and Zr in alternate (001) planes", "formula": "HfZrO4", "space_group": "Pc", "defect": "Mg on a site of Hf next to Y on a site of Zr", "symbol": "Mg_Hf–Y_Zr", "level": "(0/-1)", "method": "Every value is calculated by DFT, and not measured, in our plane-wave PAW DFT code. Each is under its method's name: the screened hybrid HSE06; DD-r²SCAN, which is r²SCAN with a share of 1/ε∞ = 0.205 of unscreened exact exchange; the middle-range hybrid HISS; or plain r²SCAN, whose gap is too narrow. The cell has 144 sites, on r²SCAN's lattice, with one mean-value k-point and smooth cutoffs centred on 510 eV (HSE06 and HISS) and 540 eV (DD-r²SCAN and r²SCAN). Each charge's start came from a search of many sites, shapes and spins in r²SCAN and HSE06, on an earlier build. HSE06 relaxed those starts. To find two states that a downhill path joins, one charge's structure is then given the other charge and relaxed. Each method relaxed both states at those spins, and followed each along the line through the minima, with closed shells kept unpolarised. Lower electronic states were searched for at both minima's structures, and not at the other points. The points take a looser SCF tolerance than the default, which moved a test's energy by under 0.2 meV. Where the carrier leaves its orbital on the defect, the difference of the two curves is extended as a straight line. Levels have Kumagai and Oba's correction (Phys. Rev. B 89, 195205), and count from that method's own band edges. The ions beyond the cell are added, as a second vibration that a point charge displaces, to the relaxation energies, Huang–Rhys factors, light, barriers and cross-sections. Cross-sections follow Alkauskas, Yan and Van de Walle (Phys. Rev. B 90, 075202), on each method's anharmonic curves. All take HSE06's electron–phonon coupling with the bands within 26 meV of the edge, uncorrected for the cell's charge, and a point charge's Sommerfeld factor at HSE06's harmonic mean mass. That analysis is by our own code. There is no spin–orbit coupling, dispersion term, vibrational entropy or narrowing of the gap by vibrations.", "lab_check": {"result": "This kind missed most of the marks that were set before it was compared with measurements. Only its levels passed. The figures are HSE06's, mostly for Si, Ge and GaN, and no gate oxide or silicon nitride was checked.", "levels": "Passed in HSE06 and DD-r²SCAN, and missed in the other two. 55 of 57 were found, and missed by 0.13 eV on average (10% of the gap), and by up to 0.67. DD-r²SCAN's missed by 0.13, HISS's by 0.18 and r²SCAN's by 0.28. Differences within a host missed by 0.14 eV, which is 90% of their mean size, though those over 0.2 eV had the right sign in 93% of pairs. The only three in oxides (Ga₂O₃ and ZnO) were all about 0.4 eV too shallow (34 to 71% of their depth). HSE06's gaps of GaN and AlN are 8% too narrow, and the other hybrids' 5 to 16% too wide. Oxides' gaps may be further off.", "relaxation_energies": "Missed. 20 were too large by 0.17 eV on average (53% of the measured mean), as an offset and not a factor, and the other hybrids' were larger still. In GaN about 0.07 eV of that comes from how the measured ones are defined. Changes within a host were good to 28%, and those over 0.1 eV had the right sign in 96% of pairs. Ten phonon energies were 37% too low, largely as they leave out the ions beyond the cell.", "light": "Missed. All 16 energies were too low, by 0.45 eV on average (17%; DD-r²SCAN's missed by 12% and HISS's by 11%) and by up to 1.3 in ZnO, though changes over 0.2 eV within a host all had the right sign. Ten widths in GaN were within 11% on average, but their order was unreliable.", "cross_sections": "Missed badly. 30 of 44 got a value. The 16 that release under three times their relaxation energy were off by a median factor of 10, and by up to 10⁵. The other 14 were off by a median factor of about 6,000, and by up to 10¹⁰ or more, nearly all too low, as were all 7 at attractive centres.", "barriers": "Missed. The cross-sections' own had a value for only 11, which missed by 0.02 eV on average, or as much as their size. Of the 16 classical barriers on the curves, 8 were under 0.1 eV, and the rest were 0.12 to 2.3 eV. So a high barrier or a small cross-section here doesn't show that the real capture is slow."}, "known_error": "A random sample, of 69 levels of 25 defects, was repeated in HSE06 in a cell about twice as large, at one k-point. In gaps over 2 eV the levels moved by 0.3% of the gap on average, the relaxation energies by 1.5% of their mean and the barriers by 5% of theirs. In narrower gaps those were 1.3%, 7% and 27%, the last mostly in a few cases. Cross-sections typically moved under twofold, but at worst by over 10⁵ (in Ge). By the later, fuller set of those repeats, about one in nine distances between the minima, and one in seven Huang–Rhys factors, moved by 10% or more. Searching 26 crossings in all coordinates changed their barriers by about 20% of their mean, and lowered 5 by over 0.1 eV. In a small cell, VASP's HSE06 repeated 172 sums of the two relaxation energies to 0.3% of their mean in the wider gaps, and to 0.5% in the narrower. In one more it ended in another electronic state, and was 55% higher. A barrier that rests on an extended curve is rough. Searching 61 defects again, with three times the random moves, found a lower state at 7 of their 183 stable charges (4%).", "definitions": "Q is the mass-weighted distance along the straight line from the higher charge's minimum (x = 0) to the lower's (x = 1). A charge's relaxation energy is its energy at the other's structure above its own minimum. Its phonon energy is from the cell's curvature along Q about that minimum, and its Huang–Rhys factor counts the phonons in its relaxation. A barrier on the curves is the least classical energy at which the two states meet, with the carrier at its band's edge. Tunnelling or a crossing off the line can make a real activation energy far lower, and a repulsive centre's field adds to it. Marcus's is (released − λ)²/4λ, for the mean relaxation energy λ, where the two are within twofold. A capture is inverted if it releases more than the final charge's relaxation energy. Light's energies are vertical ones, between the level and that band's edge. They're given where they lie in the gap and both charges keep the carrier on the defect, and don't show that it glows. A width is at half height, for a Gaussian. It takes one vibration along the line for all those in the cell, and so is narrower than they would give wherever soft and stiff ones both take part. A cross-section is for direct capture by many phonons alone, into one final structure, and is the coefficient over √(3kT/m), with the density-of-states mass. It leaves out capture through excited or hydrogen-like states, other vibrations, Auger capture and light, so a real one can be far larger. The carrier is taken to be in its band, though many oxides trap holes by themselves. A host's atom between the sites, with an empty site beside it, has sometimes just swung aside by about 1 Å, with its bonds whole. A small v is a vacancy.", "notes_with_values_in_HSE06_unless_they_name_another_method": ["In this host HSE06 traps a hole with no defect, about 0.35 eV from its band's edge. So a defect binds one only by as much as its level is deeper than that.", "Some of these results are doubtful; see the notes after them."], "band_gap_eV": {"HSE06": 5.62, "DD-r²SCAN": 6.33, "HISS": 6.49, "r²SCAN": 4.47}, "level_above_valence_band_eV": {"HSE06": 0.85, "DD-r²SCAN": 1.21, "HISS": 1.26, "r²SCAN": 0.22}, "distance_between_the_minima_u½Å": {"HSE06": 3.39, "DD-r²SCAN": 3.4, "HISS": 3.22, "r²SCAN": 3.21}, "longest_move_of_an_atom_Å": {"HSE06": 0.31, "DD-r²SCAN": 0.32, "HISS": 0.28, "r²SCAN": 0.29}, "part_of_each_relaxation_energy_from_ions_beyond_the_cell_eV": 0.29, "states": [{"charge": 0, "net_spin_μB": 1, "structure_in_HSE06": "One Mg lies 0.33 Å from a 7-fold site of Hf, with 6 O at 1.96 to 2.17 Å. One Y lies on a 7-fold site of Zr, with 8 O at 2.22 to 3.02 Å. Those two atoms are 3.83 Å apart. Of the host's other atoms, these have drawn together: O–O from 2.79 to 1.47 Å. Of the host's other atoms, these have drawn apart: Hf–O from 2.24 to 3.11 Å.", "relaxation_is_a_rough_one_from_an_extended_curve_in": "HSE06, DD-r²SCAN and r²SCAN", "relaxation_energy_eV": {"HSE06": 1.18, "DD-r²SCAN": 1.26, "HISS": 1.35, "r²SCAN": 0.89}, "phonon_energy_meV": {"HSE06": 29, "DD-r²SCAN": 29, "HISS": 31, "r²SCAN": 25}, "Huang_Rhys_factor": {"HSE06": 35.0, "DD-r²SCAN": 37.0, "HISS": 38.0, "r²SCAN": 28.0}}, {"charge": -1, "net_spin_μB": 0, "structure_in_HSE06": "One Mg lies on a 7-fold site of Hf, with 6 O at 1.99 to 2.22 Å. One Y lies on a 7-fold site of Zr, with 8 O at 2.21 to 3.04 Å. Those two atoms are 3.85 Å apart. Of the host's other atoms, these have drawn together: O–O from 2.79 to 1.46 Å. Of the host's other atoms, these have drawn apart: Hf–O from 2.24 to 3.11 Å.", "relaxation_energy_eV": {"HSE06": 1.6, "DD-r²SCAN": 1.64, "HISS": 1.56, "r²SCAN": 1.32}, "phonon_energy_meV": {"HSE06": 30, "DD-r²SCAN": 30, "HISS": 32, "r²SCAN": 28}, "Huang_Rhys_factor": {"HSE06": 48.0, "DD-r²SCAN": 49.0, "HISS": 43.0, "r²SCAN": 40.0}}], "electron_capture": {"reaction": "Mg_Hf–Y_Zr(0) + e⁻ → Mg_Hf–Y_Zr(-1)", "centre": "neutral", "energy_released_eV": {"HSE06": 4.77, "DD-r²SCAN": 5.12, "HISS": 5.23, "r²SCAN": 4.24}, "Marcus's_barrier_eV": {"HSE06": 2.05, "DD-r²SCAN": 2.33, "HISS": 2.45, "r²SCAN": 2.24}, "emitted_light_eV": {"HSE06": 3.17, "DD-r²SCAN": 3.48, "HISS": 3.67, "r²SCAN": 2.93}, "its_width_at_0_K_eV": {"HSE06": 0.63, "DD-r²SCAN": 0.64, "HISS": 0.61, "r²SCAN": 0.58}, "direct_multiphonon_cross_section_at_300_K_cm²": {"HSE06": "under 1e-24", "DD-r²SCAN": "under 1e-24", "HISS": "under 1e-24", "r²SCAN": "under 1e-24"}, "in_HSE06": {"coupling_eV_per_u½Å": 0.0079, "coupling_taken_at": "Mg_Hf–Y_Zr(0)", "Sommerfeld_factor_at_300_K": 1.0}}, "hole_capture": {"reaction": "Mg_Hf–Y_Zr(-1) + h⁺ → Mg_Hf–Y_Zr(0)", "centre": "attractive", "energy_released_eV": {"HSE06": 0.85, "DD-r²SCAN": 1.21, "HISS": 1.26, "r²SCAN": 0.22}, "barrier_rests_on_an_extended_curve_in": "HSE06, DD-r²SCAN and r²SCAN", "barrier_on_the_curves_eV": {"HSE06": 0.03, "DD-r²SCAN": 0.0, "HISS": 0.0}, "Marcus's_barrier_eV": {"HSE06": 0.05, "DD-r²SCAN": 0.01, "HISS": 0.01, "r²SCAN": 0.17}, "absorbed_light_that_frees_the_carrier_eV": {"HSE06": 2.45, "DD-r²SCAN": 2.85, "HISS": 2.82, "r²SCAN": 1.54}, "doubts_on_the_cross_section": "A value over 1.7e-14 cm² passes what s-wave scattering allows at 300 K, so it only shows that the capture is very fast.", "direct_multiphonon_cross_section_at_300_K_cm²": {"HSE06": 9.9e-14, "DD-r²SCAN": 2.7e-13, "HISS": 2.3e-13, "r²SCAN": 1.4e-15}, "its_range_among_the_hybrids_in_decades": 0.4, "in_HSE06": {"coupling_eV_per_u½Å": 0.029, "coupling_taken_at": "Mg_Hf–Y_Zr(0)", "Sommerfeld_factor_at_300_K": 9.0, "coefficient_at_300_K_cm³_per_s": 7.3e-07, "cross_section_cm²": {"150 K": 1.8e-13, "450 K": 6.9e-14}, "its_activation_energy_near_300_K_eV": -0.02}}, "agreement_between_methods": {"the_level_lies": {"in the gap's lower half": "HSE06, DD-r²SCAN, HISS and r²SCAN"}, "the_lower_barrier_on_the_curves_is": {"the hole's": "HSE06, DD-r²SCAN, HISS and r²SCAN"}, "the_electron's_capture_is": {"inverted": "HSE06, DD-r²SCAN, HISS and r²SCAN"}, "the_hole's_capture_is": {"not inverted": "HSE06, DD-r²SCAN, HISS and r²SCAN"}, "range_of_λ_among_the_hybrids_as_percent_of_its_mean": 5}, "atoms_in_HSE06": {"orbital_that_takes_the_carrier": "By Löwdin's projections at x = 0.5 and one k-point, which can make like atoms differ, it has 42% on O15 (mostly p) and 36% on O13 (mostly p), and 54% on the half of the atoms that is furthest from the defect.", "bonds_and_near_distances_that_change_most_Å_from_0_to_-1": ["O13–O15 2.21 → 2.65", "Zr1–O2 2.598 → 2.417", "Zr3–O16 2.900 → 3.080", "O15–Zr5 2.132 → 2.012", "O5–Y1 2.410 → 2.301", "Zr4–O15 2.246 → 2.137", "O13–Zr2 2.169 → 2.062"], "columns": "atom | place at x = 0, in Å from the defect's middle | move to x = 1, in Å | moments at x = 0 and 1, in μB | Bader charges likewise", "nearest_atoms": ["Mg1 | 0.14 -1.27 -1.43 | 0.04 -0.04 0.05 | 0.00 0.00 | 1.76 1.77", "Y1 | -0.14 1.27 1.43 | -0.01 0.03 0.01 | 0.00 0.00 | 2.28 2.27", "O1 | -0.77 0.40 -1.91 | 0.02 -0.01 0.04 | 0.00 0.00 | -1.42 -1.42", "O2 | -0.54 -1.97 0.40 | -0.16 0.12 0.00 | 0.01 0.00 | -0.77 -0.78", "O4 | 1.88 -0.26 -1.95 | 0.00 -0.02 0.03 | 0.00 0.00 | -1.41 -1.42", "O5 | 0.47 -0.93 0.65 | -0.16 0.07 0.14 | 0.01 0.00 | -0.81 -0.80", "O6 | -1.47 -2.41 -2.32 | -0.01 -0.01 0.00 | 0.00 0.00 | -1.42 -1.41", "O7 | 1.26 2.39 2.74 | 0.01 0.00 0.01 | 0.00 0.00 | -1.40 -1.40", "O8 | -2.01 0.33 0.63 | -0.06 0.08 0.05 | 0.00 0.00 | -1.36 -1.35", "O9 | -0.84 0.24 3.30 | 0.02 0.03 0.04 | 0.00 0.00 | -1.39 -1.39", "O10 | -1.28 2.76 0.10 | 0.01 0.02 0.00 | 0.00 0.00 | -1.40 -1.40", "O12 | 1.45 2.36 0.09 | 0.00 0.01 0.00 | 0.00 0.00 | -1.40 -1.40", "O13 | 1.71 -3.15 0.40 | -0.16 0.23 -0.14 | 0.43 0.00 | -1.07 -1.35", "Zr1 | -2.77 -1.26 1.53 | 0.00 0.01 -0.03 | 0.00 0.00 | 2.73 2.72", "O14 | -3.39 -0.32 -1.89 | 0.00 -0.01 0.01 | 0.00 0.00 | -1.38 -1.38", "Zr3 | -0.05 -3.85 1.56 | 0.00 0.09 -0.09 | 0.00 0.00 | 2.74 2.74", "O15 | 3.27 -4.70 0.67 | 0.11 -0.10 0.00 | 0.47 0.00 | -1.07 -1.36", "Zr4 | 5.14 -3.71 1.42 | -0.04 -0.06 -0.01 | 0.00 0.00 | 2.73 2.73", "O16 | 1.84 -5.36 3.16 | 0.05 -0.04 0.05 | 0.00 0.00 | -1.39 -1.39", "Zr5 | 2.42 -6.50 1.43 | 0.06 0.07 -0.02 | 0.01 0.00 | 2.74 2.73"]}, "curves_in_HSE06": {"columns": "x | Q in u½Å | the cell's energy in eV above its own minimum, of Mg_Hf–Y_Zr(0) | of Mg_Hf–Y_Zr(-1). Brackets mark a point that the curve leaves out, as one charge's electrons are changing their state there or before it, and a dash one that wasn't obtained.", "points": ["-1.28 | -4.35 | 2.636 | (7.823)", "-0.99 | -3.36 | 1.438 | 5.901", "-0.69 | -2.33 | 0.633 | 4.085", "-0.37 | -1.26 | 0.168 | 2.577", "0.00 | 0.00 | 0.000 | 1.310", "0.25 | 0.85 | 0.066 | 0.718", "0.50 | 1.69 | 0.248 | 0.312", "0.75 | 2.54 | 0.518 | 0.077", "1.00 | 3.39 | (0.750) | 0.000", "1.34 | 4.53 | (0.869) | 0.135", "1.71 | 5.79 | (1.301) | 0.598", "2.09 | 7.08 | (2.072) | 1.404", "2.48 | 8.40 | (3.241) | 2.614"]}, "host_crystal": {"primitive_cell_Å": ["0.0000 5.0511 0.0000", "-0.0077 0.0000 5.0781", "5.2654 0.0000 -0.0080"], "supercell_matrix": [[-2, 1, -1], [1, -2, -1], [-1, -2, 1]], "nearest_image_Å": 12.5, "means_over_directions_in_r²SCAN": {"optical_permittivity": 4.88, "static_permittivity": 23.6, "mean_longitudinal_optical_phonon_meV": 83}, "masses_of_one_band_and_valley_in_HSE06": {"electron": {"density_of_states": 1.8, "harmonic_mean": 1.8}, "hole": {"density_of_states": 2.5, "harmonic_mean": 1.7}}}, "notes_on_the_results": {"notes_with_values_in_HSE06_unless_they_name_another_method": ["This Mg_Hf–Y_Zr(0) lies 0.33 eV above the lowest that was found at that charge, and so is metastable. The level between the two charges' lowest states is at 0.90 eV from the valence band's edge.", "The search for starts, in HSE06 or r²SCAN, met a state well under its own lowest Mg_Hf–Y_Zr(0), at this charge or another, in which the host had rearranged further or another defect had formed. That state wasn't taken as a start.", "This Mg_Hf–Y_Zr(-1) lies 0.29 eV above the lowest that was found at that charge, and so is metastable. The level between the two charges' lowest states is at 0.90 eV from the valence band's edge."]}, "run_times": ["HSE06 relaxation and search for lower electronic states in our DFT code, 4 runs (144 atoms): 30 to 50 s each on one H100.", "HSE06 in our DFT code: both charges' relaxations, the points of both curves, and the searches for lower electronic states (144 atoms): 232 s on one H100.", "HSE06 relaxation of the perfect supercell, and band edges in the primitive cell, in our DFT code (144 atoms): 24 s on one H200.", "HSE06 electron–phonon couplings with the band edges in our DFT code (144 atoms): 146 s on one H100.", "DD-r²SCAN in our DFT code: both charges' relaxations, the points of both curves, and the searches for lower electronic states (144 atoms): 299 s on one H100.", "DD-r²SCAN relaxation of the perfect supercell, and band edges in the primitive cell, in our DFT code (144 atoms): 24 s on one H200.", "HISS in our DFT code: both charges' relaxations, the points of both curves, and the searches for lower electronic states (144 atoms): 306 s on one H100.", "HISS relaxation of the perfect supercell, and band edges in the primitive cell, in our DFT code (144 atoms): 34 s on one H200.", "r²SCAN in our DFT code: both charges' relaxations, the points of both curves, and the searches for lower electronic states (144 atoms): 871 s on 32 vCPUs (Intel Xeon 6975P-C).", "r²SCAN relaxation of the perfect supercell, and band edges in the primitive cell, in our DFT code (144 atoms): 17 s on 32 vCPUs (AMD EPYC)."]}